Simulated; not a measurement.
{"material": "amorphous AlN", "defect": "interstitial N", "method": "These results are calculated by density functional theory, in the hybrid HSE06 unless a key names another functional. The film is modelled by 6 periodic cells, with no surface, which were chosen from 12 for a low energy and a wide gap. First the learned potential PET-MAD-S 1.6 quenched them from the melt at about 100 K/ps, with springs to keep hot anions from pairing. r²SCAN then aged each by keeping whichever of over 100 local disturbances lowered it, and r²SCAN+rVV10 relaxed it to zero stress. Plain r²SCAN then relaxed its atoms once more. Each site is a random hollow of a cell. The film only relaxes about the defect, and isn't melted or annealed with it. The search can move the defect by a bond or more, and to another place at each charge. Our plane-wave PAW DFT code relaxed each charge at fixed volume and spin, first in r²SCAN (500 eV) from distorted starts and from the neighbouring charges' structures, and then in HSE06 (450 eV) from the best of those, at the k-point (¼, ¼, ¼), with Γ too for the band edges. Spin–orbit coupling and zero-point motion are left out. Charged cells have Kumagai and Oba's correction, and vertical levels that of Gake et al., both in our own code, with the film's dielectric constants from perturbation theory in r²SCAN, at Γ in one to three of its cells. A carrier that is trapped away from the defect gets a point charge of its own, even in a neutral cell. Where such a neutral has one pair and no spin, the defect's point charge is shifted by the dipole of the ions' moves. With a distant carrier the correction is rough, and can be off by more than the error stated below.", "known_error": "In our tests, mostly on vacancies, H and main-group guests in oxides and nitrides, a site's thermodynamic level in HSE06 moved by 0.05 eV in VASP at the same structures (root mean square), by 0.2 in a cell four times as large, and by 0.2 with 60% more starts, which moved a mean of six sites by 0.1. Most hardly moved, and a few by 1 eV or more. Those starts moved HSE06's vertical levels by 0.4 eV, and formation energies in both HSE06 and r²SCAN by 0.2, apart from two sites in Si₃N₄. Where we compared them, HSE06's gaps of such cells lay from about 1.5 eV under measured ones (SiO₂ and AlN) to about 1 over (Nb₂O₅), so whether a level near an edge is in a real film's gap isn't settled.", "check_against_measurements": "We found no measured level of an identified defect in an amorphous nitride. In HSE06, eleven vertical levels in amorphous oxides were 0.9 eV from measured absorption, photoemission and detrapping energies (root mean square), which misses our bar of 0.6, though an absorption also has the attraction that these leave out. The error in a change was 1.2 eV, against 2.1 for predicting none. HSE06's thermodynamic levels in two silicate glasses failed against redox potentials in melts: under 80% of pairs were in order, and changes were worse than predicting none. A melt compensates each charge and these cells don't, and the errors follow the defect's charge, by about 1 eV for each unit.", "definitions": "A level is the Fermi level at which two relaxed charges are equal in energy, whatever barrier lies between them. A vertical level keeps the atoms of its first charge, and has no attraction between electron and hole. Each method's edges are its own highest filled and lowest empty levels of the same cell with nothing added. They can be tail states, and they and the film's own traps can lie on the miscoordinated atoms that a fast quench leaves. U is the level at which a charge gains an electron less that at which it loses one. It is given only at sites where every carrier is on or beside the defect, so its mean needn't be the difference of the mean levels. A carrier counts as spread if under about half of it lies in a sphere of 15 atoms' volume. So small a cell can't hold a shallow, hydrogen-like state. A state with no unpaired electron is spin-restricted. Some vertical levels' final states were also tried with two unpaired electrons, of parallel or opposed spins, and the lowest that is on or beside the defect counts. Each method has its own state of each charge, which is the lowest that it found before any correction, except that one with a spread carrier has to be 0.7 eV lower to count, and one with a carrier trapped elsewhere 0.5 eV. Charges that weren't tried can be lower, as the film itself can trap further carriers. A bond is any contact within 0.45 Å of the covalent radii's sum that no third atom bridges at over 80°. But two cations, or two anions, that have two N or O neighbours in common count as bonded only if they share a filled orbital near the gap. Formation energies have the Fermi level at the method's own valence edge, and exchange atoms with N₂ molecules. They leave out what the glass itself gained, where undoing the defect shows a gain. An atom's spin or share is that in its Voronoi cell. Where a state lists contacts between the film's cations, two that have an N or O neighbour in common appear only if they share a filled orbital near the gap. A real bond can be missing from that list.", "charges_tried": ["+1", "0", "−1", "−2", "−3"], "site": "3 of 6", "place_angstrom": [9.89, 8.1, 4.36], "the_host_cells_atoms_by_number_of_bonds_in_r2scan": {"Al": {"4": 52, "5": 2}, "N": {"3": 3, "4": 48, "5": 3}}, "structure_before_relaxing_made_from_the_r2scan_host": {"lattice_angstrom": [[10.705, 0.008, -0.05], [0.007, 10.596, -0.036], [-0.052, -0.034, 10.426]], "positions_angstrom": {"Al1": [0.18, 5.6, 6.19], "Al2": [9.74, 8.95, 0.03], "Al3": [0.81, 7.41, 4.49], "Al4": [8.64, 6.79, 5.51], "Al5": [7.85, 10.58, 8.71], "Al6": [9.98, 5.23, 3.28], "Al7": [3.62, 3.82, 0.92], "Al8": [7.0, 4.4, 2.62], "Al9": [1.84, 9.58, 0.05], "Al10": [10.07, 8.92, 7.12], "Al11": [5.59, 8.86, 8.34], "Al12": [6.46, 2.64, 7.84], "Al13": [5.96, 7.33, 3.9], "Al14": [3.19, 8.7, 2.7], "Al15": [0.47, 6.68, 9.17], "Al16": [4.3, 9.15, 5.43], "Al17": [2.91, 1.41, 4.51], "Al18": [7.41, 5.04, 7.98], "Al19": [2.12, 4.31, 3.84], "Al20": [-0.01, 2.29, 3.28], "Al21": [10.33, 1.39, 9.77], "Al22": [5.8, 7.03, 6.64], "Al23": [6.03, 1.78, 0.34], "Al24": [1.86, 9.56, 5.66], "Al25": [9.73, 3.55, 8.34], "Al26": [4.44, 5.4, 8.62], "Al27": [6.27, 4.8, 10.29], "Al28": [8.94, 8.24, 2.96], "Al29": [2.64, 1.92, 9.81], "Al30": [7.32, 9.58, 5.58], "Al31": [3.19, 8.3, 8.06], "Al32": [1.85, 4.06, 8.41], "Al33": [8.57, 0.94, 3.85], "Al34": [0.53, 4.23, 0.77], "Al35": [9.81, 0.95, 6.47], "Al36": [3.13, 6.24, 6.01], "Al37": [1.28, 0.94, 7.89], "Al38": [5.68, 10.45, 3.06], "Al39": [5.76, 1.91, 4.73], "Al40": [8.4, 3.54, 5.39], "Al41": [3.64, 7.24, 0.07], "Al42": [3.62, 3.23, 6.63], "Al43": [4.62, 9.96, 0.2], "Al44": [8.93, 6.2, 0.75], "Al45": [4.25, 5.97, 2.02], "Al46": [0.58, 10.03, 2.76], "Al47": [4.13, 0.78, 7.37], "Al48": [8.62, 3.26, 1.11], "Al49": [0.91, 7.22, 1.64], "Al50": [5.06, 4.71, 4.13], "Al51": [3.23, 1.11, 2.06], "Al52": [6.83, 8.67, 0.51], "Al53": [8.11, 7.39, 8.66], "Al54": [8.48, 0.32, 1.46], "N55": [9.85, 3.17, 10.23], "N56": [0.58, 10.27, 6.71], "N57": [6.72, 3.4, 0.99], "N58": [0.59, 3.99, 2.74], "N59": [9.0, 1.91, 2.27], "N60": [4.45, 5.41, 0.15], "N61": [7.79, 5.81, 9.69], "N62": [6.46, 10.6, 1.27], "N63": [7.19, 8.9, 9.14], "N64": [4.9, 6.19, 5.27], "N65": [6.61, 1.32, 9.07], "N66": [4.46, 1.24, 3.45], "N67": [10.4, 7.02, 3.04], "N68": [0.54, 9.0, 1.15], "N69": [2.75, 3.11, 5.08], "N70": [5.2, 2.13, 6.54], "N71": [2.11, 7.81, 9.44], "N72": [4.82, 8.82, 3.64], "N73": [5.82, 8.92, 6.45], "N74": [8.43, 8.01, 1.15], "N75": [1.66, 8.97, 3.89], "N76": [5.11, 8.23, 0.43], "N77": [7.69, 7.96, 4.39], "N78": [6.9, 0.4, 4.43], "N79": [9.37, 5.09, 5.05], "N80": [5.91, 5.89, 2.78], "N81": [3.18, 10.01, 1.32], "N82": [4.1, 2.0, 0.57], "N83": [2.02, 3.67, 10.25], "N84": [10.42, 1.91, 7.93], "N85": [4.74, 7.16, 8.19], "N86": [9.12, 0.07, 10.19], "N87": [3.3, 0.11, 5.81], "N88": [2.81, 7.11, 1.82], "N89": [0.28, 5.02, 7.99], "N90": [6.64, 3.56, 4.31], "N91": [1.51, 1.14, 3.07], "N92": [8.14, 3.51, 7.27], "N93": [2.87, 8.1, 6.28], "N94": [10.35, 7.49, 5.97], "N95": [7.57, 6.6, 7.03], "N96": [9.39, 10.05, 2.99], "N97": [3.17, 4.89, 7.42], "N98": [8.66, 4.9, 2.04], "N99": [3.66, 4.38, 2.74], "N100": [1.35, 0.59, 9.76], "N101": [5.85, 4.27, 8.54], "N102": [9.58, 2.03, 4.94], "N103": [4.12, 9.98, 8.68], "N104": [2.76, 2.12, 7.95], "N105": [9.89, 8.01, 8.79], "N106": [0.11, 6.04, 0.43], "N107": [8.57, 10.18, 6.89], "N108": [1.65, 5.79, 4.98], "N109": [9.89, 8.1, 4.36]}}, "gap_in_hse06_ev": 3.42, "gap_in_r2scan_ev": 2.65, "levels": [{"charges": "+1/0", "above_valence_edge_in_hse06_ev": 0.98, "below_conduction_edge_in_hse06_ev": 2.45, "above_valence_edge_in_r2scan_ev": 0.43}, {"charges": "0/−1", "above_valence_edge_in_hse06_ev": 1.52, "below_conduction_edge_in_hse06_ev": 1.91, "above_valence_edge_in_r2scan_ev": 0.9}, {"charges": "−1/−2", "above_valence_edge_in_hse06_ev": 3.24, "below_conduction_edge_in_hse06_ev": 0.18, "above_valence_edge_in_r2scan_ev": 2.37}, {"charges": "−2/−3", "above_valence_edge_in_hse06_ev": 1.82, "below_conduction_edge_in_hse06_ev": 1.6, "above_valence_edge_in_r2scan_ev": 1.3}, {"charges": "−1/−3", "above_valence_edge_in_hse06_ev": 2.53, "below_conduction_edge_in_hse06_ev": 0.89, "above_valence_edge_in_r2scan_ev": 1.84}], "vertical_levels": [{"from_charge": "+1", "to_charge": "0", "above_valence_edge_in_hse06_ev": 2.07, "below_conduction_edge_in_hse06_ev": 1.35}, {"from_charge": "0", "to_charge": "+1", "above_valence_edge_in_hse06_ev": -0.02, "below_conduction_edge_in_hse06_ev": 3.44, "notes_on_hse06": ["Here it lies within the valence band."]}, {"from_charge": "0", "to_charge": "−1", "above_valence_edge_in_hse06_ev": 3.2, "below_conduction_edge_in_hse06_ev": 0.22}, {"from_charge": "−1", "to_charge": "0", "above_valence_edge_in_hse06_ev": 0.1, "below_conduction_edge_in_hse06_ev": 3.32}, {"from_charge": "−2", "to_charge": "−1", "above_valence_edge_in_hse06_ev": 0.68, "below_conduction_edge_in_hse06_ev": 2.74}, {"from_charge": "−2", "to_charge": "−3", "above_valence_edge_in_hse06_ev": 3.73, "below_conduction_edge_in_hse06_ev": -0.31, "notes_on_hse06": ["Here it lies within the conduction band."]}], "u_by_charge_in_hse06_ev": {"0": 0.54, "−1": 1.72, "−2": -1.42}, "states_in_hse06": [{"charge": "+1", "unpaired_electrons": 2, "carriers": "on or beside the defect", "lowest_of_the_charges_tried_at_fermi_levels": "below 0.98 eV", "formation_energy_in_hse06_ev": 0.89, "formation_energy_in_r2scan_ev": 1.34, "correction_included_in_hse06_ev": 0.27, "bonds_of_the_added_N": "N at 1.27, Al at 1.91, Al at 2.00 Å", "N_atoms_that_moved_over_1.2_angstrom_and_may_have_moved_the_defect": 1, "new_bonds_between_anions": ["N69–N109 at 1.27 Å"], "atoms_with_most_spin": [{"atom": "N69", "spin": 0.8, "from_the_added_atom_angstrom": 1.3, "bonds": "N at 1.27, Al at 1.95, Al at 2.00 Å"}, {"atom": "N109", "spin": 0.77}], "other_minima": [{"uncorrected_energy_over_this_in_hse06_ev": 0.03, "unpaired_electrons": 0}], "unpaired_electrons_tried_in_either_method": [0, 2], "starts": {"HSE06": 2, "r²SCAN": 35}, "largest_force_ev_per_angstrom": 0.011, "relaxed_positions_of_atoms_that_moved_over_0.15_angstrom": {"Al12": [6.64, 2.53, 7.87], "Al17": [2.86, 1.23, 4.47], "Al19": [2.04, 4.47, 3.67], "Al26": [4.42, 5.55, 8.69], "Al42": [4.2, 3.41, 7.18], "N69": [3.78, 3.59, 5.28], "N70": [5.37, 1.99, 6.62], "N101": [5.71, 4.2, 8.41], "N109": [13.39, 13.68, 4.86]}}, {"charge": "0", "unpaired_electrons": 1, "carriers": "on or beside the defect", "lowest_of_the_charges_tried_at_fermi_levels": "above 0.98 eV and below 1.52 eV", "formation_energy_in_hse06_ev": 1.86, "formation_energy_in_r2scan_ev": 1.77, "bonds_of_the_added_N": "N at 1.36, Al at 1.84, Al at 1.87 Å", "N_atoms_that_moved_over_1.2_angstrom_and_may_have_moved_the_defect": 2, "new_bonds_between_anions": ["N69–N109 at 1.36 Å"], "atoms_with_most_spin": [{"atom": "N109", "spin": 0.42}, {"atom": "N69", "spin": 0.4, "from_the_added_atom_angstrom": 1.4, "bonds": "N at 1.36, Al at 1.86, Al at 1.90 Å"}], "unpaired_electrons_tried_in_either_method": [1, 3], "starts": {"HSE06": 1, "r²SCAN": 35}, "largest_force_ev_per_angstrom": 0.015, "relaxed_positions_of_atoms_that_moved_over_0.15_angstrom": {"Al12": [6.63, 2.53, 7.88], "Al19": [2.06, 4.38, 3.69], "Al42": [4.16, 3.36, 7.06], "N65": [6.75, 1.32, 9.19], "N69": [3.77, 3.71, 5.28], "N70": [5.39, 1.94, 6.64], "N101": [5.74, 4.2, 8.41], "N109": [13.34, 13.68, 4.83]}}, {"charge": "−1", "unpaired_electrons": 0, "carriers": "on or beside the defect", "lowest_of_the_charges_tried_at_fermi_levels": "above 1.52 eV and below 2.53 eV", "formation_energy_in_hse06_ev": 3.38, "formation_energy_in_r2scan_ev": 2.67, "correction_included_in_hse06_ev": 0.08, "bonds_of_the_added_N": "N at 1.52, Al at 1.85, Al at 1.89, Al at 1.91 Å", "N_atoms_that_moved_over_1.2_angstrom_and_may_have_moved_the_defect": 2, "new_bonds_between_anions": ["N69–N109 at 1.52 Å"], "other_minima": [{"uncorrected_energy_over_this_in_hse06_ev": 0.19, "unpaired_electrons": 0}], "unpaired_electrons_tried_in_either_method": [0, 2], "starts": {"HSE06": 2, "r²SCAN": 41}, "largest_force_ev_per_angstrom": 0.039, "relaxed_positions_of_atoms_that_moved_over_0.15_angstrom": {"Al7": [3.56, 3.77, 0.66], "Al11": [5.52, 8.85, 8.57], "Al22": [5.86, 7.19, 6.74], "Al29": [2.64, 1.82, 9.7], "Al36": [3.2, 6.0, 5.87], "Al43": [4.49, 10.15, 0.14], "Al45": [4.07, 5.71, 2.09], "Al50": [5.35, 4.79, 4.5], "N64": [5.07, 6.4, 5.36], "N69": [3.77, 4.16, 5.04], "N73": [5.79, 9.05, 6.56], "N76": [5.11, 8.43, 0.25], "N80": [5.73, 5.76, 2.88], "N82": [4.13, 1.87, 0.44], "N83": [1.95, 3.54, 10.12], "N99": [3.22, 4.16, 2.34], "N109": [13.39, 13.7, 4.97]}}, {"charge": "−2", "unpaired_electrons": 1, "carriers": "on or beside the defect", "formation_energy_in_hse06_ev": 6.62, "formation_energy_in_r2scan_ev": 5.05, "correction_included_in_hse06_ev": 0.6, "bonds_of_the_added_N": "Al at 1.80, Al at 1.90, Al at 1.92 Å", "N_atoms_that_moved_over_1.2_angstrom_and_may_have_moved_the_defect": 2, "atoms_with_most_spin": [{"atom": "N109", "spin": 0.57}, {"atom": "N91", "spin": 0.36, "from_the_added_atom_angstrom": 2.5, "bonds": "Al at 1.88, Al at 1.90, Al at 1.90 Å"}], "other_minima": [{"uncorrected_energy_over_this_in_hse06_ev": 0.08, "unpaired_electrons": 1}], "unpaired_electrons_tried_in_either_method": [1], "starts": {"HSE06": 2, "r²SCAN": 24}, "largest_force_ev_per_angstrom": 0.022, "relaxed_positions_of_atoms_that_moved_over_0.15_angstrom": {"Al7": [3.54, 3.74, 0.77], "Al11": [5.56, 8.82, 8.56], "Al12": [6.66, 2.54, 7.96], "Al17": [3.18, 1.77, 4.76], "Al19": [1.96, 4.15, 3.75], "Al32": [1.86, 3.97, 8.29], "Al39": [5.73, 2.03, 4.83], "Al42": [4.19, 3.33, 6.99], "Al45": [4.04, 5.74, 2.13], "Al50": [5.19, 4.66, 4.51], "N58": [0.4, 4.04, 2.63], "N64": [4.95, 6.3, 5.37], "N65": [6.83, 1.35, 9.27], "N69": [4.1, 3.39, 5.18], "N70": [5.49, 1.87, 6.75], "N76": [5.13, 8.33, 0.26], "N80": [5.69, 5.76, 2.91], "N83": [1.96, 3.56, 10.13], "N90": [6.79, 3.58, 4.38], "N91": [1.25, 1.15, 2.49], "N98": [8.52, 4.97, 2.04], "N99": [3.29, 4.17, 2.48], "N100": [1.38, 0.52, 9.63], "N101": [5.74, 4.21, 8.44], "N109": [12.25, 13.08, 4.46]}}, {"charge": "−3", "unpaired_electrons": 0, "lowest_of_the_charges_tried_at_fermi_levels": "above 2.53 eV", "formation_energy_in_hse06_ev": 8.45, "formation_energy_in_r2scan_ev": 6.34, "correction_included_in_hse06_ev": 1.3, "bonds_of_the_added_N": "Al at 1.84, Al at 1.91, Al at 1.98, Al at 2.00 Å", "N_atoms_that_moved_over_1.2_angstrom_and_may_have_moved_the_defect": 2, "other_minima": [{"uncorrected_energy_over_this_in_hse06_ev": 0.43, "unpaired_electrons": 0}], "unpaired_electrons_tried_in_either_method": [0], "starts": {"HSE06": 2, "r²SCAN": 17}, "largest_force_ev_per_angstrom": 0.049, "relaxed_positions_of_atoms_that_moved_over_0.15_angstrom": {"Al7": [3.55, 3.76, 0.65], "Al11": [5.52, 8.87, 8.55], "Al16": [4.35, 9.0, 5.46], "Al17": [2.84, 1.23, 4.49], "Al19": [2.29, 4.22, 3.94], "Al20": [0.49, 2.39, 3.92], "Al22": [5.94, 7.25, 6.75], "Al29": [2.64, 1.79, 9.68], "Al34": [0.58, 4.11, 0.88], "Al36": [3.25, 6.02, 5.85], "Al42": [3.41, 3.25, 6.35], "Al45": [4.06, 5.67, 2.13], "Al50": [5.45, 4.96, 4.58], "N59": [8.53, 1.91, 2.22], "N64": [5.14, 6.62, 5.32], "N69": [3.87, 4.38, 4.99], "N73": [5.83, 9.11, 6.59], "N76": [5.11, 8.34, 0.24], "N80": [5.76, 5.81, 2.86], "N82": [4.11, 1.88, 0.43], "N83": [1.93, 3.5, 10.12], "N90": [6.78, 3.61, 4.4], "N99": [3.21, 4.11, 2.33], "N109": [12.64, 13.3, 5.05]}}]}